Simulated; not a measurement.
{"formula": "NiV2O6", "space_group": "C2/c", "property": "shifts of the vibrations at Γ with pressure", "method": {"name": "harmonic modes at Γ, from force constants by displacements in r²SCAN+U, in cells with 2% less and more volume, with the shape and atoms relaxed, in the same magnetic order", "program": "The DFT code, with our own scripts for the modes and their slopes", "known_error": "We haven't tested a magnet's slopes against measurement, but in 14 insulators without moments, half of 62 measured slopes, all under 10 cm⁻¹ per GPa, were met within 0.4."}, "notes": ["A Grüneisen parameter is −d ln ν/d ln V, and a slope is that times the frequency over the bulk modulus, both at zero pressure and 0 K.", "In our tests, two codes' Grüneisen parameters differed by up to 0.15 for lines above 170 cm⁻¹, and mostly by up to 0.4 for those from 90 to 150, and none under 90 was compared. For a line near 90 cm⁻¹ that pressure softens fast, they were −5.9 and −4.4.", "Polar modes are taken at their transverse frequencies.", "The cell's angles change too, so the axes' changes needn't add up to the volume's.", "The remaining notes are on the crystal's structure and ground state.", "In our tests on oxides of divalent Mn or Ni, the gap in r²SCAN with a U was mostly too narrow, by up to 1.8 eV.", "r²SCAN+U can choose the wrong magnetic order, or give one to a crystal that really has none."], "caution": "The crystal's structure or ground state is in some doubt; see the notes after the results.", "values": {"highest_mode_slope_cm-1_per_GPa": 5.2, "highest_mode_gruneisen_parameter": 0.38, "least_gruneisen_parameter_of_modes_from_50_cm-1": -3.1, "modes": [{"frequency_cm-1": 79, "symmetry": "Bu", "allowed_in": "infrared", "gruneisen_parameter": -3.1, "slope_cm-1_per_GPa": -3.5, "kinetic_energy_and_motion": "O 82%"}, {"frequency_cm-1": 84, "symmetry": "Bg", "allowed_in": "Raman", "gruneisen_parameter": 0.2, "slope_cm-1_per_GPa": 0.3, "kinetic_energy_and_motion": "O 58%, V 42%"}, {"frequency_cm-1": 92, "symmetry": "Ag", "allowed_in": "Raman", "gruneisen_parameter": -0.5, "slope_cm-1_per_GPa": -0.7, "kinetic_energy_and_motion": "O 60%, V 39%"}, {"frequency_cm-1": 127, "symmetry": "Au", "allowed_in": "infrared", "gruneisen_parameter": -0.9, "slope_cm-1_per_GPa": -1.6, "kinetic_energy_and_motion": "O 55%, Ni 24%, V 21%"}, {"frequency_cm-1": 128, "symmetry": "Ag", "allowed_in": "Raman", "gruneisen_parameter": -1.1, "slope_cm-1_per_GPa": -2.1, "kinetic_energy_and_motion": "O 66%, V 34%"}, {"frequency_cm-1": 145, "symmetry": "Ag", "allowed_in": "Raman", "gruneisen_parameter": 1.0, "slope_cm-1_per_GPa": 2.1, "kinetic_energy_and_motion": "O 49%, V 40%"}, {"frequency_cm-1": 148, "symmetry": "Bg", "allowed_in": "Raman", "gruneisen_parameter": 0.3, "slope_cm-1_per_GPa": 0.6, "kinetic_energy_and_motion": "Ni 57%, O 26%, V 17%"}, {"frequency_cm-1": 169, "symmetry": "Ag", "allowed_in": "Raman", "gruneisen_parameter": 0.4, "slope_cm-1_per_GPa": 0.9, "kinetic_energy_and_motion": "Ni 56%, O 27%, V 17%"}, {"frequency_cm-1": 171, "symmetry": "Bu", "allowed_in": "infrared", "gruneisen_parameter": 0.12, "slope_cm-1_per_GPa": 0.3, "kinetic_energy_and_motion": "O 43%, Ni 42%, V 16%"}, {"frequency_cm-1": 178, "symmetry": "Bu", "allowed_in": "infrared", "gruneisen_parameter": 0.33, "slope_cm-1_per_GPa": 0.8, "kinetic_energy_and_motion": "O 46%, Ni 32%, V 22%"}, {"frequency_cm-1": 180, "symmetry": "Bg", "allowed_in": "Raman", "gruneisen_parameter": 0.44, "slope_cm-1_per_GPa": 1.1, "kinetic_energy_and_motion": "Ni 59%, O 34%"}, {"frequency_cm-1": 197, "symmetry": "Bg", "allowed_in": "Raman", "gruneisen_parameter": 0.17, "slope_cm-1_per_GPa": 0.5, "kinetic_energy_and_motion": "O 53%, V 26%, Ni 22%"}, {"frequency_cm-1": 202, "symmetry": "Au", "allowed_in": "infrared", "gruneisen_parameter": -0.02, "slope_cm-1_per_GPa": -0.1, "kinetic_energy_and_motion": "O 80%, V 16%"}, {"frequency_cm-1": 217, "symmetry": "Au", "allowed_in": "infrared", "gruneisen_parameter": 0.27, "slope_cm-1_per_GPa": 0.8, "kinetic_energy_and_motion": "O 70%, V 20%"}, {"frequency_cm-1": 218, "symmetry": "Bu", "allowed_in": "infrared", "gruneisen_parameter": -0.61, "slope_cm-1_per_GPa": -1.9, "kinetic_energy_and_motion": "O 69%, V 23%"}, {"frequency_cm-1": 231, "symmetry": "Bg", "allowed_in": "Raman", "gruneisen_parameter": 0.23, "slope_cm-1_per_GPa": 0.8, "kinetic_energy_and_motion": "O 52%, V 36%"}, {"frequency_cm-1": 244, "symmetry": "Au", "allowed_in": "infrared", "gruneisen_parameter": 0.19, "slope_cm-1_per_GPa": 0.7, "kinetic_energy_and_motion": "O 64%, V 36%"}, {"frequency_cm-1": 249, "symmetry": "Bg", "allowed_in": "Raman", "gruneisen_parameter": 0.14, "slope_cm-1_per_GPa": 0.5, "kinetic_energy_and_motion": "O 83%"}, {"frequency_cm-1": 270, "symmetry": "Ag", "allowed_in": "Raman", "gruneisen_parameter": 0.2, "slope_cm-1_per_GPa": 0.8, "kinetic_energy_and_motion": "O 85%, V 15%"}, {"frequency_cm-1": 277, "symmetry": "Bu", "allowed_in": "infrared", "gruneisen_parameter": 1.26, "slope_cm-1_per_GPa": 5.0, "kinetic_energy_and_motion": "O 41%, Ni 38%, V 21%"}, {"frequency_cm-1": 281, "symmetry": "Ag", "allowed_in": "Raman", "gruneisen_parameter": 1.36, "slope_cm-1_per_GPa": 5.4, "kinetic_energy_and_motion": "O 57%, Ni 24%, V 20%"}, {"frequency_cm-1": 287, "symmetry": "Bu", "allowed_in": "infrared", "gruneisen_parameter": 0.02, "slope_cm-1_per_GPa": 0.1, "kinetic_energy_and_motion": "O 94%"}, {"frequency_cm-1": 290, "symmetry": "Bg", "allowed_in": "Raman", "gruneisen_parameter": 0.73, "slope_cm-1_per_GPa": 3.0, "kinetic_energy_and_motion": "O 79%, Ni 20%"}, {"frequency_cm-1": 290, "symmetry": "Au", "allowed_in": "infrared", "gruneisen_parameter": 2.14, "slope_cm-1_per_GPa": 8.8, "kinetic_energy_and_motion": "O 51%, Ni 36%"}, {"frequency_cm-1": 295, "symmetry": "Ag", "allowed_in": "Raman", "gruneisen_parameter": 0.93, "slope_cm-1_per_GPa": 3.9, "kinetic_energy_and_motion": "O 80%"}, {"frequency_cm-1": 312, "symmetry": "Bg", "allowed_in": "Raman", "gruneisen_parameter": 1.0, "slope_cm-1_per_GPa": 4.5, "kinetic_energy_and_motion": "O 65%, V 21%"}, {"frequency_cm-1": 324, "symmetry": "Bu", "allowed_in": "infrared", "gruneisen_parameter": 1.38, "slope_cm-1_per_GPa": 6.4, "kinetic_energy_and_motion": "O 65%, Ni 21%"}, {"frequency_cm-1": 338, "symmetry": "Au", "allowed_in": "infrared", "gruneisen_parameter": 0.01, "slope_cm-1_per_GPa": 0.0, "kinetic_energy_and_motion": "O 87%"}, {"frequency_cm-1": 342, "symmetry": "Au", "allowed_in": "infrared", "gruneisen_parameter": 0.17, "slope_cm-1_per_GPa": 0.8, "kinetic_energy_and_motion": "O 93%"}, {"frequency_cm-1": 356, "symmetry": "Bg", "allowed_in": "Raman", "gruneisen_parameter": 0.54, "slope_cm-1_per_GPa": 2.7, "kinetic_energy_and_motion": "O 90%"}, {"frequency_cm-1": 362, "symmetry": "Ag", "allowed_in": "Raman", "gruneisen_parameter": 0.41, "slope_cm-1_per_GPa": 2.1, "kinetic_energy_and_motion": "O 83%, V 15%"}, {"frequency_cm-1": 378, "symmetry": "Bu", "allowed_in": "infrared", "gruneisen_parameter": 0.83, "slope_cm-1_per_GPa": 4.5, "kinetic_energy_and_motion": "O 96%"}, {"frequency_cm-1": 388, "symmetry": "Bg", "allowed_in": "Raman", "gruneisen_parameter": 0.98, "slope_cm-1_per_GPa": 5.4, "kinetic_energy_and_motion": "O 91%"}, {"frequency_cm-1": 391, "symmetry": "Ag", "allowed_in": "Raman", "gruneisen_parameter": 0.83, "slope_cm-1_per_GPa": 4.6, "kinetic_energy_and_motion": "O 94%"}, {"frequency_cm-1": 419, "symmetry": "Au", "allowed_in": "infrared", "gruneisen_parameter": 0.85, "slope_cm-1_per_GPa": 5.0, "kinetic_energy_and_motion": "O 89%"}, {"frequency_cm-1": 503, "symmetry": "Bu", "allowed_in": "infrared", "gruneisen_parameter": 0.51, "slope_cm-1_per_GPa": 3.6, "kinetic_energy_and_motion": "O 62%, V 38%"}, {"frequency_cm-1": 550, "symmetry": "Ag", "allowed_in": "Raman", "gruneisen_parameter": 0.65, "slope_cm-1_per_GPa": 5.1, "kinetic_energy_and_motion": "O 70%, V 30%"}, {"frequency_cm-1": 600, "symmetry": "Bg", "allowed_in": "Raman", "gruneisen_parameter": 0.34, "slope_cm-1_per_GPa": 2.9, "kinetic_energy_and_motion": "V 69%, O 31%"}, {"frequency_cm-1": 600, "symmetry": "Au", "allowed_in": "infrared", "gruneisen_parameter": 0.48, "slope_cm-1_per_GPa": 4.1, "kinetic_energy_and_motion": "V 66%, O 34%"}, {"frequency_cm-1": 671, "symmetry": "Bu", "allowed_in": "infrared", "gruneisen_parameter": 0.72, "slope_cm-1_per_GPa": 6.8, "kinetic_energy_and_motion": "O 80%, V 20%; stretches V–O"}, {"frequency_cm-1": 679, "symmetry": "Ag", "allowed_in": "Raman", "gruneisen_parameter": 0.75, "slope_cm-1_per_GPa": 7.3, "kinetic_energy_and_motion": "O 80%, V 20%; stretches V–O"}, {"frequency_cm-1": 791, "symmetry": "Au", "allowed_in": "infrared", "gruneisen_parameter": 0.56, "slope_cm-1_per_GPa": 6.3, "kinetic_energy_and_motion": "O 71%, V 29%; stretches V–O"}, {"frequency_cm-1": 814, "symmetry": "Bg", "allowed_in": "Raman", "gruneisen_parameter": 0.41, "slope_cm-1_per_GPa": 4.8, "kinetic_energy_and_motion": "O 71%, V 29%; stretches V–O"}, {"frequency_cm-1": 830, "symmetry": "Bu", "allowed_in": "infrared", "gruneisen_parameter": 0.41, "slope_cm-1_per_GPa": 4.8, "kinetic_energy_and_motion": "O 69%, V 31%; stretches V–O"}, {"frequency_cm-1": 879, "symmetry": "Ag", "allowed_in": "Raman", "gruneisen_parameter": 0.31, "slope_cm-1_per_GPa": 3.8, "kinetic_energy_and_motion": "O 69%, V 31%; stretches V–O"}, {"frequency_cm-1": 910, "symmetry": "Au", "allowed_in": "infrared", "gruneisen_parameter": 0.32, "slope_cm-1_per_GPa": 4.2, "kinetic_energy_and_motion": "O 81%, V 19%; stretches V–O"}, {"frequency_cm-1": 919, "symmetry": "Bg", "allowed_in": "Raman", "gruneisen_parameter": 0.36, "slope_cm-1_per_GPa": 4.7, "kinetic_energy_and_motion": "O 76%, V 24%; stretches V–O"}, {"frequency_cm-1": 953, "symmetry": "Bg", "allowed_in": "Raman", "gruneisen_parameter": 0.36, "slope_cm-1_per_GPa": 4.9, "kinetic_energy_and_motion": "O 92%; stretches V–O"}, {"frequency_cm-1": 956, "symmetry": "Au", "allowed_in": "infrared", "gruneisen_parameter": 0.32, "slope_cm-1_per_GPa": 4.4, "kinetic_energy_and_motion": "O 90%; stretches V–O"}, {"frequency_cm-1": 964, "symmetry": "Ag", "allowed_in": "Raman", "gruneisen_parameter": 0.33, "slope_cm-1_per_GPa": 4.6, "kinetic_energy_and_motion": "O 80%, V 20%; stretches V–O"}, {"frequency_cm-1": 972, "symmetry": "Bu", "allowed_in": "infrared", "gruneisen_parameter": 0.38, "slope_cm-1_per_GPa": 5.2, "kinetic_energy_and_motion": "O 77%, V 23%; stretches V–O"}], "bulk_modulus_GPa": 70, "percent_change_of_axes_for_1_percent_of_volume": {"a": 0.26, "b": 0.44, "c": 0.27}}, "structure": {"cell": {"a": 9.902, "b": 8.893, "c": 5.742, "beta": 110.99}, "sites": [["Ni", "4e", 0, 0.0833, 0.25], ["V", "8f", 0.2039, 0.4078, 0.2427], ["O", "8f", 0.1138, 0.0809, 0.6392], ["O", "8f", 0.1386, 0.4896, 0.9436], ["O", "8f", 0.1466, 0.2331, 0.2248]], "relaxed_in": "r²SCAN+U (U = 2.4 eV on Ni and 1 eV on V)", "starting_structure": "a calculated one from the Materials Project"}, "ground_state": {"method": "r²SCAN+U", "program": "dft", "energy_above_hull_meV_per_atom": 1, "magnetic_order": "ferromagnetic", "kind_of_order_is_decided_in_this_method": false}, "notes_on_the_results": {"notes": ["A separate calculation of its harmonic spectrum, by frozen waves, found no imaginary mode at its own wavevectors.", "The remaining notes are on the crystal's structure and ground state.", "The magnetic order is undecided, since the lowest states are too close to rank with confidence.", "The gap depends on the order: in r²SCAN+U and on the same k-points, another state, with opposed spins and no net moment, has a gap that is 0.08 eV wider."]}, "run_times": {"this_property": ["r²SCAN+U relaxation in a fixed cell, 9 runs (18 atoms, 168 k-points, spin-polarised): from 28 s (2 steps) to 63 s (5 steps) on 16 vCPUs (AMD EPYC), summing to 6.8 min.", "r²SCAN+U finite-difference Γ-point phonons with their ground state, 3 runs (18 atoms, 60 k-points, spin-polarised): 3.1 to 9.9 min each on 16 vCPUs, summing to 17 min.", "Together these used 6.2 vCPU-hours."]}}